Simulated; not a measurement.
{"formula": "YHTe", "space_group": "P-6m2", "property": "spin–orbit splittings at the band edges", "method": {"name": "r²SCAN with spin–orbit coupling", "program": "dft", "known_error": "In our tests on 11 semiconductors with no atom heavier than tellurium, r²SCAN's split-off energies were typically 5% under the measured ones (in Carrier and Wei, arXiv:cond-mat/0403409), while its gaps are usually too narrow, and its spin splittings have had only one test against measurement (Sakano et al., arXiv:1205.3005)."}, "notes": ["The bands, and so the gap, were made self-consistent with spin–orbit coupling, with no atom moved.", "Coordinates of k are in the reciprocal axes of the conventional cell.", "The remaining notes are on the crystal's structure and ground state.", "The gap in r²SCAN is typically 20 to 30% too narrow, by our tests.", "With spin–orbit coupling a gap in r²SCAN is usually too narrow, so it needn't be nearer the real one than the gap without."], "caution": "Some of these results are doubtful; see the notes after them.", "values": {"r²SCAN_gap_without_the_coupling_eV": 1.92, "r²SCAN_gap_with_the_coupling_eV": 1.81, "valence_top_at": "near k = (0, 0, 0.49)", "conduction_bottom_at": "near k = (0, 0, 0.49)", "valence_spin_splitting_meV": 0, "valence_spin_splitting_coefficient_α_eV_Å": "under 0.05", "conduction_spin_splitting_meV": 3, "conduction_spin_splitting_coefficient_α_eV_Å": 0.11}, "structure": {"cell": {"a": 4.008, "c": 4.231}, "sites": [["Y", "1a", 0, 0, 0], ["H", "1c", "1/3", "2/3", 0], ["Te", "1f", "2/3", "1/3", 0.5]], "relaxed_in": "r²SCAN", "starting_structure": "a calculated one, made by putting other elements into a structure from the Materials Project or the Crystallography Open Database and relaxing it with the learned potential PET-OMat"}, "ground_state": {"method": "r²SCAN", "program": "dft", "energy_above_hull_meV_per_atom": 0, "magnetic_order": "none"}, "notes_on_the_results": {"notes": ["Without the coupling, the valence edge at A has three levels within 478 meV. With it, the second pair of levels there lies 316 meV lower than the first, and the third 928 meV lower. The closest fit to one threefold level has a split-off energy of 689 meV. That doesn't count as a value, since levels so far apart may be unrelated, and fit by chance.", "Without the coupling, the conduction edge isn't a threefold level that lies clear of the other bands, so it gets no split-off energy.", "Spins at the valence edge: the band's two branches lie within 1 meV of each other. Near A they have no splitting that is linear in k, or one with a coefficient under 0.05 eV Å.", "Spins at the conduction edge: the band's two branches lie 3.4 meV apart. The edge lies 0.015 Å⁻¹ from A, where time reversal makes them meet, and 1.0 meV lower than the band there. Near A they part by 2αk, with a linear coefficient α of 0.11 eV Å along [0 0 1] and next to nothing across it. The two branches carry next to no spin."]}, "run_times": {"this_property": ["r²SCAN+SOC single point with band energies (3 atoms, 6×6×6 k-mesh, with a search for the band edges over many further k-points): 13 s on 4 vCPUs (Intel Xeon)."]}}